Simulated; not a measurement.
{"material": "amorphous Si₇₂B₂₈ oxynitride with 51% N", "nominal_atomic_percent": {"B": 11.28, "N": 30.45, "O": 29.26, "Si": 29.01}, "how_its_cells_were_made": "The learned potential PET-MAD-S 1.6 cooled 6 melts of about 101 atoms (starting temperature 3800 to 4400 K) at 110 to 120 K/ps, with its pressure corrected to DFT's, to 45% of their starting temperature, and then to 300 K in a few ps. VASP, in r²SCAN+rVV10 without spin, then relaxed each glass's atoms and volume at 0 K. Springs kept the hot anions from pairing. So fast a quench leaves more disorder than a real glass has, and the composition may really crystallise or unmix.", "caution": "Some of these results are doubtful; see the notes after them.", "cells": 6, "density": {"method": "The volume that VASP's r²SCAN+rVV10 gave after the learned potential's quench.", "known_error": "It was 4% from the measured density (root mean square) in 45 oxide glasses and dense films.", "g_per_cm3": 2.56}, "thermal_conductivity": {"method": "Calculated by the harmonic theory of Allen and Feldman, in r²SCAN+rVV10 without spin, by our plane-wave PAW DFT code. That relaxed each cell's atoms again at its volume, to 0.003 eV/Å, and found its force constants by perturbation theory, at 500 eV and Γ. They were interpolated to 4×4×4 wavevectors, with the long-ranged forces of the Born charges. Those forces are left out in cell 4, where the filled and empty levels at that k-point, which may be a defect's, lie within 0.5 eV, and the levels there are smeared by 0.05 eV. A mode's diffusivity sums its couplings to the others by the heat flux, and we gave that sum's delta function a Gaussian's standard deviation of 1.7 to 1.9 meV, which is four spacings of the lower half of the modes. The modes have Bose–Einstein statistics, and the structure is frozen at every temperature. Anharmonicity, the long free paths of sound waves, any electrons' heat and a film's interfaces are left out.", "known_error": "It usually reads low, and it failed its check on films. For about 55 bulk oxide glasses at room temperature, it gave a median 0.8 of the measured value, and 0.65 to 1.1 for eight in ten. About a quarter of those were measured as diffusivities, which we multiplied by our own heat capacities. For 19 oxide and nitride films the median was 0.8 too, but that range was 0.5 to 1.6, and it predicted the changes between one laboratory's films no better than assuming none. In–Zn and In–Ga–Zn oxides read 0.45 to 0.75, and no oxide of Hf or Zr could be checked. Other temperatures are nearly unchecked, and the cold values can be much lower still, as Si₃N₄'s was at 100 K.", "numerical_tests": "In tests on three to fourteen oxide cells each, other k-points, a higher cutoff or HSE06 moved the value at 300 K by under 2%. Twice the atoms moved Al₂O₃'s by 2%, and SiO₂'s by −1 ± 8%. VASP's force constants, with our own sum, agreed within 3% in two cells.", "at_300_k_w_per_m_k": 1.02, "its_standard_error_over_the_cells": 0.03, "by_cell_at_300_k_w_per_m_k": {"1": 1.01, "2": 1.07, "3": 1.07, "4": 0.859, "5": 1.08, "6": 1.04}, "thermal_diffusivity_at_300_k_mm2_per_s": 0.539, "by_temperature_w_per_m_k": {"100 K": 0.418, "150 K": 0.636, "200 K": 0.801, "250 K": 0.926, "300 K": 1.02, "400 K": 1.16, "500 K": 1.24, "600 K": 1.29}}, "minimum_thermal_conductivity": {"method": "Cahill and Pohl's formula, for comparison, with the speeds of sound from Voigt's averages of VASP's r²SCAN+rVV10 elastic constants. For those a learned potential proposed how the ions follow a strain.", "known_error": "For about 75 oxides and nitrides, the value at 300 K was a median 1.0 times the measured one, and 0.7 to 1.6 for eight in ten. Such cells' Young's moduli average about a fifth under the measured ones, so the speeds are probably a tenth low.", "longitudinal_and_transverse_speeds_km_per_s": [8.06, 4.57], "at_300_k_w_per_m_k": 1.4, "at_high_temperature_w_per_m_k": 1.8}, "thermodynamics": {"method": "Our harmonic sums over the same r²SCAN+rVV10 modes of our DFT code, at constant volume.", "known_error": "They weren't checked against measurements. They leave out anharmonicity, expansion, the glass transition and the configurational entropy.", "heat_capacity_j_per_g_k": {"100 K": 0.214, "150 K": 0.369, "200 K": 0.51, "250 K": 0.634, "300 K": 0.741, "400 K": 0.907, "500 K": 1.02, "600 K": 1.1}, "vibrational_entropy_at_300_k_j_per_k_and_mole_of_atoms": 11.2, "zero_point_energy_mev_per_atom": 116.0}, "vibrations": {"method": "Our sums over the same harmonic r²SCAN+rVV10 modes and Allen–Feldman diffusivities of our DFT code, with the cells pooled. A participation ratio is 1 where all atoms share a mode's energy equally.", "known_error": "They weren't checked against measurements. In four cells of various glasses, VASP's wavenumbers agreed within about 5 cm⁻¹ (root mean square). So small a cell describes the lowest band poorly, and overstates a localised mode's participation ratio.", "columns": ["per cent of the modes", "their mean diffusivity in mm²/s", "per cent of the conductivity at 300 K", "their mean participation ratio at Γ", "per cent of the infrared intensity at Γ, by the Born charges of cells 1, 2, 3, 5 and 6"], "by_wavenumber_per_cm": {"0 to 100": [2.7, 1.168, 10.5, 0.25, 0.1], "100 to 200": [9.1, 0.782, 23.4, 0.43, 0.3], "200 to 300": [10.7, 0.643, 20.9, 0.45, 0.9], "300 to 400": [12.0, 0.553, 18.1, 0.47, 2.8], "400 to 500": [10.8, 0.448, 11.4, 0.45, 5.4], "500 to 600": [7.3, 0.372, 5.4, 0.42, 3.5], "600 to 700": [7.8, 0.305, 3.9, 0.31, 4.1], "700 to 800": [7.5, 0.28, 2.7, 0.32, 6.9], "800 to 900": [7.3, 0.197, 1.5, 0.25, 14.7], "900 to 1000": [6.8, 0.172, 0.9, 0.17, 16.3], "1000 to 1100": [6.5, 0.188, 0.7, 0.17, 14.2], "1100 to 1200": [4.1, 0.214, 0.4, 0.13, 10.7], "1200 to 1300": [3.2, 0.169, 0.2, 0.09, 7.2], "1300 to 1400": [2.2, 0.181, 0.1, 0.08, 7.4], "1400 to 1500": [1.4, 0.107, 0.0, 0.05, 3.2], "1500 to 1600": [0.2, 0.087, 0.0, 0.03, 0.6], "1700 to 1800": [0.1, 0.046, 0.0, 0.02, 0.4], "1900 to 2000": [0.2, 0.007, 0.0, 0.02, 0.3], "2000 to 2100": [0.2, 0.056, 0.0, 0.03, 1.3]}}, "dielectric_response": {"method": "Perturbation theory in r²SCAN+rVV10 by our DFT code, on a shifted 2×2×2 mesh, with the ions' part from the harmonic modes at Γ. One soft mode can dominate that part in a cell, so these are medians over cells 1, 2, 3, 5 and 6.", "known_error": "These weren't themselves checked against measurements. In 356 oxide cells both constants were a median 2% above those of a method in VASP, whose static constant erred by about 25% against measured oxides. That one was 1.6 to 1.8 times too high for five of nine films with much La or Zr, and only 0.4 to 0.6 of the four highest measured constants, those of Nb₂O₅, SrTa₂O₆, LaLuO₃ and a bismuth borate.", "electronic_dielectric_constant": 3.04, "static_dielectric_constant": 5.78, "mean_born_charges_e": {"B": 2.14, "N": -2.13, "O": -1.83, "Si": 3.28}}, "notes_on_the_results": {"caution": ["In these cells, as last relaxed in r²SCAN+rVV10 by our DFT code, boron has only two neighbours within 2 Å at 7 of 69 sites. The learned potential's fast quench often leaves such atoms, which a real glass needn't have. In r²SCAN+rVV10, cells with them typically have a harmonic mode at 1,800 to 2,100 cm⁻¹, which cells without them lack."]}, "run_times": ["r²SCAN+rVV10 relaxation, perturbation theory with a field and Allen–Feldman sums in our DFT code, 5 runs (99 to 102 atoms): 300 to 457 s each on 16 vCPUs (AMD EPYC).", "r²SCAN+rVV10 relaxation, perturbation theory and Allen–Feldman sums in our DFT code (104 atoms): 441 s on 16 vCPUs (AMD EPYC)."]}